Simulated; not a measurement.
{"formula": "Hf3Cu4", "space_group": "I4/mmm", "property": "optical response and colour of a metal", "method": {"name": "r²SCAN", "program": "dft", "known_error": "In our tests on 21 metals, its reflectance near 633 nm missed the measured one by 4 percentage points in the median, but by 19 to 28 in copper, TiN and AuAl₂, and in an earlier test by 38 in VN."}, "notes": ["The spectrum is that of independent particles, without local fields or spin–orbit coupling. The free electrons' damping isn't calculated, but taken as 0.1 eV. The transitions between bands are smeared by 0.1 eV, and their lifetimes, which would smooth peaks and dips, are left out.", "A reflectance is a flat surface's at normal incidence, and the colour is that of its mirror reflection in daylight. They and ε are means over polarisations. The film is free-standing and has that mean ε, and the sunlight is AM1.5G. The sphere is far smaller than the wavelength, and a value for a range is a mean over photon energy.", "r²SCAN puts the filled d bands of Cu too high, so any transitions from them begin too low, in a true metal by some tenths of an eV. These are the figures of the magnetic order that is given, and can change much with that order. The plasma energy and colour can be far off if the moments are false.", "The lowest plasmon is taken as the first energy at which ε₁ rises through zero with an ε₂ under 2, or under 5 if that zero is sharp. The strongest peak of energy loss can lie far higher. Over 8 eV ε₁ often grazes zero, so the plasmon can be many eV wide, and another zero could have counted. Its energy hasn't been tested against measurement."], "caution": "The crystal's structure or ground state is in some doubt; see the notes after the results.", "structure": {"cell": {"a": 3.262, "c": 20.934}, "sites": [["Hf", "2a", 0, 0, 0], ["Hf", "4e", 0, 0, 0.2971], ["Cu", "4e", 0, 0, 0.129], ["Cu", "4e", 0, 0, 0.4293]], "relaxed_in": "r²SCAN", "starting_structure": "a calculated one, made by putting other elements into a structure from the Materials Project or the Crystallography Open Database and relaxing it with the learned potential PET-OMat"}, "values": {"unscreened_plasma_energy_of_free_electrons_eV": 3.92, "least_unscreened_plasma_energy_over_polarisations_eV": 2.25, "polarisation_of_plasmon_and_onset": "across c", "lowest_plasmon_eV": 15.7, "interband_onset_eV": null, "reflectance_percent": {"450 nm": 54, "550 nm": 51, "633 nm": 52, "650 nm": 52}, "permittivity_at_633_nm": {"ε1": 6.2, "ε2": 23}, "interband_ε2": {"0.5 eV": 30, "0.75 eV": 24, "1 eV": 20, "1.25 eV": 21, "1.5 eV": 24, "2 eV": 23, "3 eV": 18, "5 eV": 9.8}, "colour_CIELAB": {"L*": 77, "a*": 1, "b*": -3, "C*": 3}, "sunlight_absorbed_by_an_opaque_piece_percent": 46, "daylight_through_a_10_nm_film_percent": 20, "width_of_hyperbolic_range_eV": 0.0, "absorption_of_a_small_sphere_in_water_um2_per_um3": {"400 to 700 nm": 11, "700 to 1350 nm": 5.1}, "mean_interband_ε2_from_800_to_2500_nm": 23}, "ground_state": {"method": "r²SCAN", "program": "dft", "energy_above_hull_meV_per_atom": 38, "magnetic_order": "ferromagnetic", "kind_of_order_is_decided_in_this_method": false}, "notes_on_the_results": {"notes": ["The free electrons' plasma energy is 3.92 eV (4.5 across c and 2.3 along c). The plasmon is given for light polarised across c, where the crystal conducts best. That polarisation's ε₁ first rises through zero at 1.09 eV, but with an ε₂ of 19 that is too damped to count as a plasmon. The lowest zero that is sharp, or has little loss, is the plasmon at 15.70 eV.", "Up to 8 eV, the mean ε₂ of the transitions between bands has a local peak of 24 at 1.5 eV. For light polarised across c, the ε₂ of the transitions between bands is already over 1 at 0.3 eV, the lowest energy that is looked at, so no onset is given. A clear window, in which it stays under 1 just above the plasmon, is looked for only where the plasmon lies under 5 eV.", "At 633 nm, by axis, ε is 6.3 + 19i across c and 5.8 + 32i along c. Depending on the polarisation, it reflects 48% across c and 59% along c, a contrast of 10 points by the unrounded values.", "The absorption of a small sphere of it in water has no strong, clear peak between 0.5 and 5 eV, but rises to 53 μm² per μm³ by 5 eV. The sphere's plasmon needs ε₁ near −3.5 and a small ε₂.", "From 0.35 eV to 1.08 eV, ε₁ is negative for one polarisation and positive for another, and that is the widest of several such stretches. But to count as hyperbolic it has to be larger in size than ε₂ in both, and no such range is 0.05 eV wide. Within that stretch it comes nearest at 0.80 eV, where ε is −8.8 + 27i across c and 8.7 + 25i along c.", "The remaining notes are on the crystal's structure and ground state.", "The magnetic order is undecided, since a rougher run with opposed spins, which are slight within the atomic spheres, ended near or below parallel spins and wasn't followed up. DFT often gives a metal weak moments that the real one lacks, so this one's may not be real."]}, "run_times": {"this_property": ["r²SCAN single point with independent-particle optics (7 atoms, 1,125 k-points, 127 bands, k·p interpolation between the k-points, spin-polarised): 6.8 min on 4 vCPUs (Intel Xeon)."]}}